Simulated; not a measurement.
{"formula": "TlHg2AlCl4", "space_group": "P1", "property": "electric field gradients and quadrupole couplings", "method": {"name": "r²SCAN+rVV10", "program": "dft", "known_error": "These runs use's own PAW data, which differ from the ground state's."}, "notes": ["The gradients are for atoms at rest. Vzz is the tensor's principal value of largest size. A coupling is the size of eQVzz/h, for the isotope's tabulated quadrupole moment Q (Stone, IAEA, INDC(NDS)-0833, 2021). A site's number counts its element's sites in the structure's order.", "Spin–orbit coupling is left out, which can move the gradients at and beside Tl and Hg. In our tests it moved some heavy elements' by next to nothing, and Bi's in Bi₂Se₃ by over half.", "The remaining notes are on the crystal's structure and ground state.", "Without spin–orbit coupling, the gap in r²SCAN+rVV10 of a halide of Tl or Pb is typically about 10% too narrow.", "With spin–orbit coupling a gap in r²SCAN+rVV10 is usually too narrow, so it needn't be nearer the real one than the gap without."], "caution": "The crystal's structure or ground state is in some doubt; see the notes after the results.", "values": {"sites": {"Tl": {"Vzz_1e21_V_per_m2": -15.6, "asymmetry": 0.58}, "Hg1": {"Vzz_1e21_V_per_m2": -9.14, "asymmetry": 0.48, "Vzz_axis": "at 17° to its shortest bond (to Hg)", "isotope": "201Hg", "quadrupole_coupling_size_MHz": 85.6, "highest_NQR_line_MHz": 44.4}, "Hg2": {"Vzz_1e21_V_per_m2": -7.81, "asymmetry": 0.53, "Vzz_axis": "along a", "isotope": "201Hg", "quadrupole_coupling_size_MHz": 73.1, "highest_NQR_line_MHz": 38.2}, "Al": {"Vzz_1e21_V_per_m2": 0.57, "asymmetry": 0.5, "isotope": "27Al", "quadrupole_coupling_size_MHz": 2.03, "highest_NQR_line_MHz": 0.581}, "Cl1": {"Vzz_1e21_V_per_m2": 10.6, "asymmetry": 0.17, "isotope": "35Cl", "quadrupole_coupling_size_MHz": 20.8, "highest_NQR_line_MHz": 10.5}, "Cl2": {"Vzz_1e21_V_per_m2": 10.5, "asymmetry": 0.19, "isotope": "35Cl", "quadrupole_coupling_size_MHz": 20.8, "highest_NQR_line_MHz": 10.4}, "Cl3": {"Vzz_1e21_V_per_m2": 11.7, "asymmetry": 0.21, "isotope": "35Cl", "quadrupole_coupling_size_MHz": 23.1, "highest_NQR_line_MHz": 11.7}, "Cl4": {"Vzz_1e21_V_per_m2": 9.87, "asymmetry": 0.4, "isotope": "35Cl", "quadrupole_coupling_size_MHz": 19.5, "highest_NQR_line_MHz": 10.0}}}, "structure": {"cell": {"a": 5.91, "b": 6.507, "c": 6.348, "alpha": 96.42, "beta": 95.95, "gamma": 108.6}, "sites": [["Tl", "1a", 0, 0, 0], ["Hg", "1a", 0.3062, 0.509, 0.1478], ["Hg", "1a", 0.8594, 0.6277, 0.3089], ["Al", "1a", 0.4838, 0.1145, 0.5719], ["Cl", "1a", 0.5595, 0.0733, 0.2469], ["Cl", "1a", 0.449, -0.1825, 0.7024], ["Cl", "1a", 0.7521, 0.3849, 0.7746], ["Cl", "1a", 1.1479, 0.1777, 0.5518]], "relaxed_in": "r²SCAN+rVV10", "starting_structure": "a calculated one from the Alexandria database"}, "ground_state": {"method": "r²SCAN+rVV10", "program": "dft", "energy_above_hull_meV_per_atom": 74, "magnetic_order": "none"}, "notes_on_the_results": {"notes": ["We haven't compared a gradient at Tl, Hg1 and Hg2 with measurement, so the known error doesn't cover it.", "The remaining notes are on the crystal's structure and ground state.", "The crystal's relaxation moved far from the starting structure."]}, "run_times": {"this_property": ["r²SCAN+rVV10 single point with electric field gradients (8 atoms, 180 k-points): 47 s on 4 vCPUs (Intel Xeon)."]}}